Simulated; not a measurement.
{"formula": "TiFeIr6", "space_group": "P4/mmm", "property": "electric field gradients and quadrupole couplings", "method": {"name": "r²SCAN", "program": "dft", "known_error": "These runs use the DFT code's usual PAW data, as the ground state did."}, "notes": ["The gradients are for atoms at rest. Vzz is the tensor's principal value of largest size. A coupling is the size of eQVzz/h, for the isotope's tabulated quadrupole moment Q (Stone, IAEA, INDC(NDS)-0833, 2021). A site's number counts its element's sites in the structure's order.", "Spin–orbit coupling is left out, which can move the gradients at and beside Ir. In our tests it moved some heavy elements' by next to nothing, and Bi's in Bi₂Se₃ by over half.", "The remaining notes are on the crystal's structure and ground state.", "r²SCAN puts the magnetic metals Cr, Fe and Co too low in energy beside many of their compounds, so one that has been made can seem unstable, most of all where that element is among its competing phases.", "r²SCAN can give a metal moments that are too large, or that the real one lacks, and can choose the wrong order."], "caution": "Some of these results are doubtful; see the notes after them.", "structure": {"cell": {"a": 5.422, "c": 3.825}, "sites": [["Ti", "1a", 0, 0, 0], ["Fe", "1c", 0.5, 0.5, 0], ["Ir", "2f", 0, 0.5, 0], ["Ir", "4k", 0.254, 0.254, 0.5]], "relaxed_in": "r²SCAN", "starting_structure": "a calculated one from the Alexandria database"}, "values": {"sites": {"Ti": {"Vzz_1e21_V_per_m2": -0.39, "asymmetry": 0.12, "isotope": "49Ti", "quadrupole_coupling_size_MHz": 2.35, "highest_NQR_line_MHz": 0.503}, "Fe": {"Vzz_1e21_V_per_m2": -0.8, "asymmetry": 0.95}, "Ir1": {"Vzz_1e21_V_per_m2": -6.98, "asymmetry": 0.74, "isotope": "191Ir", "quadrupole_coupling_size_MHz": 138, "highest_NQR_line_MHz": 74.8}, "Ir2": {"Vzz_1e21_V_per_m2": -4.37, "asymmetry": 0.28, "Vzz_axis": "at right angles to c", "isotope": "191Ir", "quadrupole_coupling_size_MHz": 86.2, "highest_NQR_line_MHz": 43.7}}}, "ground_state": {"method": "r²SCAN", "program": "dft", "energy_above_hull_meV_per_atom": 19, "magnetic_order": "antiferromagnetic"}, "notes_on_the_results": {"notes": ["By Löwdin's projections in the DFT code, Ir1's d orbitals hold 7.93 electrons, and dxy + dx²−y² − (dxz + dyz)/2 − dz² is +0.09, with z along the axis of Vzz; Ir2's d orbitals hold 7.94 electrons, and dxy + dx²−y² − (dxz + dyz)/2 − dz² is +0.10, with z along the axis of Vzz. These counts move charge from anions to cations, so they compare only between sites with like neighbours, and to about 0.03 electron. A positive imbalance makes Vzz more positive, but uneven p orbitals, which aren't counted, often outweigh it.", "The gradient at Ir1 and Ir2 is less sure than the known error says.", "At Ti and Fe, a coarser mesh of k-points may change the gradient by up to a quarter, or by 0.04 × 10²¹ V/m² where it is small.", "The gradients are those of the magnetic state, whose order, uneven filling of the orbitals or slight distortion can give a site a gradient or an asymmetry that the structure's symmetry forbids. Where it makes a site's atoms differ, the largest is given. Vzz runs from −6.98 to +5.49 at Ir1. An NQR line leaves out the hyperfine field of that order, which would split it.", "Where the asymmetry is near 1, Vzz's sign and axis say little."]}, "run_times": {"this_property": ["r²SCAN single point with electric field gradients (16 atoms, 840 k-points, spin-polarised): 3.4 min on 16 vCPUs (Intel Xeon).", "r²SCAN single point with electric field gradients on a coarser k-mesh as a check (16 atoms, 420 k-points, spin-polarised): 94 s on 16 vCPUs (Intel Xeon).", "r²SCAN single point (16 atoms, 448 k-points, spin-polarised): 75 s on 16 vCPUs (AMD EPYC).", "Together these used 99 vCPU-minutes."]}}